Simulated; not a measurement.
{"formula": "NbPt6Cu5", "space_group": "Cmmm", "property": "plasma frequency and Fermi velocity", "method": {"name": "r²SCAN", "program": "The DFT code and BoltzTraP2 26.3.1", "known_error": "In our tests on 28 metals, its plasma frequencies missed the measured ones by 13% in the median and were mostly too high, most of all in the magnets Fe and FeSn, at 1.7 and 2.6 times the measured."}, "notes": ["BoltzTraP2 interpolated the bands from 1367 irreducible k-points. The sums over the Fermi surface are at 300 K, without spin–orbit coupling. The plasma frequency is Drude's, unscreened. All electrons are taken to have one mean free path λ, which isn't calculated. Correlations that make electrons heavier are left out."], "structure": {"cell": {"a": 3.925, "b": 11.747, "c": 7.266}, "sites": [["Nb", "2a", 0, 0, 0], ["Pt", "4l", 0, 0.5, 0.2481], ["Pt", "8n", 0, 0.1673, 0.2538], ["Cu", "2d", 0, 0, 0.5], ["Cu", "4i", 0, 0.3294, 0], ["Cu", "4j", 0, 0.3368, 0.5]], "relaxed_in": "r²SCAN", "starting_structure": "a calculated one from the Alexandria database"}, "values": {"plasma_frequency_eV": 4.65, "rms_fermi_velocity_1e5_m_per_s": 5.75, "resistivity_times_mean_free_path_1e-16_ohm_m2": 14.1, "lowest_plasma_frequency_eV": 4.41, "highest_plasma_frequency_eV": 4.93, "resistivity_times_mean_free_path_along_best_axis_1e-16_ohm_m2": 13.0, "resistivity_times_mean_free_path_along_worst_axis_1e-16_ohm_m2": 15.1}, "ground_state": {"method": "r²SCAN", "program": "dft", "energy_above_hull_meV_per_atom": 5, "magnetic_order": "none"}, "notes_on_the_results": {"notes": ["The plasma frequency is 4.93 eV along a, 4.58 along c and 4.41 along b, with a root mean square of 4.65. On their own k-mesh, these sums have 0.35 states per eV and atom at the Fermi level.", "The resistivity times λ is 13.0 × 10⁻¹⁶ Ω m² along a, 14.3 along b and 15.1 along c, with a harmonic mean of 14.1."]}, "run_times": {"this_property": ["r²SCAN single point with band energies, 8 runs (12 atoms, 300 k-points): from 9 s (bands at 88 k-points) to 26 s (bands at 320 k-points) on 16 vCPUs (AMD EPYC), summing to 2.6 min.", "BoltzTraP2, band interpolation and Boltzmann transport, 4 runs (12 atoms, 6 bands): from 5 s (88 irreducible k-points) to 14 s (1,367 irreducible k-points) on 4 vCPUs (AMD EPYC), summing to 34 s.", "Together these used 44 vCPU-minutes."]}}